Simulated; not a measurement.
{"formula": "Sc4S", "space_group": "R-3m", "property": "magnetic ground state among collinear orders", "method": {"name": "r²SCAN", "program": "dft", "known_error": "On metals with no moment on V to Ni or in an f shell in our tests, it told rightly whether a magnet has a net moment or is an antiferromagnet in 4 of 7, gave moments to 7 of 18 that have no magnetic order, and made weak magnets' moments several times too large. Its competing phases and elements may have used one too. Put on one zero, their energies agreed within 0.13 meV per atom in nine of ten, but about one magnetic run in fifty ended in another state."}, "notes": ["The moments are spins alone, and a site's is that within a sphere whose radius is about 0.4 of its atom's shortest bond.", "A label such as Sc1 counts that element's sites, in the structure's order.", "r²SCAN can give a metal moments that are too large, or that the real one lacks, and can choose the wrong order."], "caution": "Some of these results are doubtful; see the notes after them.", "values": {"magnetic_order": "antiferromagnetic", "kind_of_order_is_decided_in_this_method": true, "net_moment_μB_per_formula_unit": 0.0, "site_moments_μB": {"Sc1": [0.54, -0.54], "Sc2": [0.13, -0.13]}, "list_of_orders": [{"order": "the ground state's order", "energy_meV_per_magnetic_atom": -5.1}, {"order": "parallel spins", "energy_meV_per_magnetic_atom": 0}, {"order": "parallel spins with other moments on Sc", "energy_meV_per_magnetic_atom": 7.6}]}, "structure": {"cell": {"a": 3.438, "c": 33.465}, "sites": [["Sc", "6c", 0, 0, 0.2056], ["Sc", "6c", 0, 0, 0.381], ["S", "3a", 0, 0, 0]], "relaxed_in": "r²SCAN", "starting_structure": "a calculated one from the Alexandria database"}, "ground_state": {"method": "r²SCAN", "program": "dft", "energy_above_hull_meV_per_atom": 63}, "notes_on_the_results": {"notes": ["By their coarse meshes of k-points, the list's energies can be several meV off.", "Spins are parallel out to 8.36 Å, and opposed in all of the Sc1–Sc1 pairs at 8.78 Å and in none at 9.04 Å. The spins form (001) layers 2.6 to 8.5 Å apart, two up and two down.", "This is the lowest state found from 12 collinear starts. The list's distances and energies, per magnetic atom, are from rougher runs with fewer k-points, on the structure relaxed from parallel spins. With the two compared states relaxed and with the full k-points, this state lies 5.5 meV per magnetic atom below parallel spins. The list leaves out further states, from +9.7 up. The atoms that count as magnetic here are half of the Sc."]}}